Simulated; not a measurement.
{"formula": "Ga4Sb3As", "space_group": "P-43m", "property": "a calculation that gave no result", "of": {"calculation": "a search for hops in a learned potential", "settings": {"ion": "As", "by": "interstitial"}}, "method": {"name": "a search for hops in a learned potential, for the crystal as relaxed in r²SCAN+rVV10", "program": "UPET 0.3.1, and the DFT code"}, "notes": ["The remaining notes are on the crystal's structure and ground state.", "With spin–orbit coupling a gap in r²SCAN+rVV10 is usually too narrow, so it needn't be nearer the real one than the gap without."], "caution": "The crystal's structure or ground state is in some doubt; see the notes after the results.", "structure": {"cell": {"a": 5.993}, "sites": [["Ga", "4e", 0.241, 0.241, 0.241], ["Sb", "3c", 0, 0.5, 0.5], ["As", "1a", 0, 0, 0]], "relaxed_in": "r²SCAN+rVV10", "starting_structure": "an ordered model of a disordered alloy, made by putting other elements into a structure from the Materials Project or the Crystallography Open Database and relaxing it with the learned potential PET-OMat"}, "ground_state": {"method": "r²SCAN+rVV10", "program": "dft", "energy_above_hull_meV_per_atom": 24, "magnetic_order": "none"}, "notes_on_the_results": {"notes": ["No barrier is given for interstitial As, since the search in the learned potential failed to reach the saddle of a hop that may decide the barrier, and a second search, in PET-OMat, gave no sound path either. So DFT had no sound path to calculate. The search ran in the learned potential PET-MAD, in a supercell of 64 atoms that repeats every 12.0 Å, with the crystal's lattice held. The interstitial and its saddles were then relaxed again in a cell of 256 atoms (20.8 Å), whose energies are given. The potential has no notion of charge. The interstitial can rest in several forms. Form A is a pair of As atoms 2.41 Å apart that share one As site. Form B, which is 0.29 eV higher, is at (0.13, 0.13, 0.48), with 1 Ga at 2.31 Å and 2 Sb at 2.60 Å. Form C, which is 0.35 eV higher, is at (0.37, 0.37, 0.46), with 1 Ga at 2.33 Å and 2 Sb at 2.61 Å. Form D, which is 0.40 eV higher, is at (0.10, 0.30, 0.61), with 2 Ga at 2.36 to 2.46 Å and 1 Sb at 2.51 Å (1 atom of Sb has moved 1.3 Å). Energies are counted from the interstitial's lowest form. The interstitial's lowest hops are one from form A to form A, of 1.91 Å along ⟨110⟩, with its saddle at 0.18 eV; one from form B to form D, of 1.29 Å, at 0.45 eV; one from form C to form C, of 0.79 Å along ⟨110⟩, at 0.70 eV; one from form C to form C, of 1.41 Å, at 0.71 eV; one from form C to form D, of 2.16 Å, at 0.71 eV. Of 16 candidate hops, 8 were followed to a saddle. As the potential relaxes them, without DFT, the hops that it followed to a saddle cross the crystal in all three directions at 0.79 eV, which is at best an upper limit. That figure doesn't count as a value. As the potential relaxes it, a form of the interstitial has equivalent places 0.7 Å apart, which the search counts as one. No saddle was sought for the step between them, so if the path needs that step, the barrier may be higher. Halfway along, and roughly relaxed by the potential in the smaller cell, one hop whose saddle wasn't reached lies at 0.77 eV. The search broke down there, so that is no result. Its band had its highest image at 7.70 eV when given up, which is no result either. The search was then repeated with PET-OMat as the potential. As the potential relaxes them, without DFT, the hops that it followed to a saddle cross the crystal in all three directions at 0.68 eV. That figure doesn't count as a value. As the potential relaxes it, a form of the interstitial has equivalent places 0.5 Å apart, which the search counts as one. No saddle was sought for the step between them, so if the path needs that step, the barrier may be higher. Every barrier, place, length and energy here, but the perfect crystal's, comes from structures that the learned potential relaxed and DFT didn't. Fixed settings of the search for hops, unless a run says otherwise: BFGS relaxes the defect's forms to 0.015 eV/Å or for 150 steps, whichever comes first. A band starts with 5 to 9 images between its ends, and has springs of 1 eV/Å² and the improved tangent. FIRE moves it to 0.3 eV/Å or for 25 steps, and then, with its top image climbing and looser limits for the others, to 0.04 eV/Å or for 80 steps. A band that passes a resting place is split there. A top image that hasn't settled is then moved on its own, by BFGS. A hop is given up if its ends relax to other places, if over 0.12 eV/Å is left on its top image, or if an atom jumps over 2.2 Å between images. In a larger cell BFGS relaxes each form and saddle to 0.01 eV/Å or for 110 steps, with a saddle kept from moving along its band. Any band still running 120 minutes into the search is stopped, and so is any relaxation at 180 minutes. Within one search, any second potential only recalculates the energies, with no atom moved, and its figures aren't given here.", "The remaining notes are on the crystal's structure and ground state.", "In r²SCAN+rVV10, a gap as narrow as this crystal's is often half the real one, or less."]}, "run_times": {"this_calculation": ["The learned potential PET-MAD, relaxations and nudged elastic bands for an interstitial's hops (65 atoms, at least 8 paths, minima and saddles relaxed again with 257 atoms): 14 min on 16 vCPUs (AMD EPYC).", "The learned potential PET-OMat, relaxations and nudged elastic bands for an interstitial's hops (65 atoms, at least 12 paths, minima and saddles relaxed again with 257 atoms): 13 min on 16 vCPUs (Intel Xeon).", "Together these used 7.2 vCPU-hours."]}}